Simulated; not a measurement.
{"formula": "C12H16FeN2O8", "space_group": "C2/m", "property": "orbital make-up of the electronic states", "method": {"name": "r²SCAN+rVV10, with Löwdin's projections of the states", "program": "our DFT code", "known_error": "In our tests on 61 crystals, our DFT code and VASP agreed within 0.05 eV on a centre and 1 point on a share nine times in ten, but another choice of orbitals often changes a share by 10 to 60% of itself, and typically moves a centre by 0.1 eV, or by 0.3 for an early metal's d and 0.7 for a metal's p."}, "notes": ["Our DFT code projects the states on free atoms' orbitals, made orthogonal by Löwdin's method, and our own script averages over energy, so counts and shares are approximate.", "The remaining notes are on the crystal's structure and ground state.", "Without a U, the gap in r²SCAN+rVV10 of a compound with moments on an open d shell can be several times too narrow.", "r²SCAN+rVV10 can choose the wrong magnetic order, or give one to a crystal that really has none."], "caution": "The crystal's structure or ground state is in some doubt; see the notes after the results.", "values": {"filled_shells": null, "shares_of_the_band_edges_percent": null}, "structure": {"cell": {"a": 13.939, "b": 6.61, "c": 8.437, "beta": 117.49}, "sites": [["N", "4i", 0.1492, 0, 0.2395], ["H", "4i", 0.07, 0, 0.3959], ["H", "4i", 0.2451, 0, 0.111], ["H", "4i", 0.4154, 0, 0.6861], ["H", "4i", 0.418, 0, 0.3873], ["H", "8j", 0.0985, 0.1625, 0.827], ["H", "8j", 0.1095, 0.3194, 0.9781], ["Fe", "2a", 0, 0, 0], ["C", "4i", 0.1482, 0, 0.3973], ["C", "4i", 0.2313, 0, 0.7287], ["C", "4i", 0.2417, 0, 0.5601], ["C", "4i", 0.2462, 0, 0.2407], ["C", "4i", 0.3417, 0, 0.5605], ["C", "4i", 0.3431, 0, 0.3967], ["O", "4i", 0.1365, 0, 0.712], ["O", "4i", 0.3163, 0, 0.876], ["O", "8j", 0.06, 0.224, 0.888]], "relaxed_in": "r²SCAN+rVV10", "starting_structure": "a measured one from the Crystallography Open Database"}, "ground_state": {"method": "r²SCAN+rVV10", "program": "our DFT code", "energy_above_hull_meV_per_atom": 152, "magnetic_order": "antiferromagnetic", "kind_of_order_is_decided_in_this_method": false}, "notes_on_the_results": {"notes": ["A run for this analysis departs from the ground state's: a moment differs by 1.67 μB. So one of the two isn't converged, or they are in different states. For that reason its figures, which follow, don't count as the crystal's values. Filled states per atom, of the shells that this analysis covers, with their centre, and in brackets their mean energies around the 10% and the 90% mark: N 2p, 3.2 electrons at −5.95 eV (−9.26 to −3.69); H 1s, 0.5 electrons at −8.17 eV (−10.54 to −5.19); Fe 3d, 6.4 electrons at −1.34 eV (−4.87 to −0.03); C 2p, 2.4 electrons at −6.53 eV (−9.78 to −3.18); O 2p, 4.9 electrons at −5.61 eV (−9.76 to −2.82). Energies are from the valence-band top, and states are counted down to −12 eV. A shell may have gaps between its marks, and a little weight in a distant band can pull either one far out.", "A run for this analysis departs from the ground state's: a moment differs by 1.67 μB. So one of the two isn't converged, or they are in different states. For that reason its figures, which follow, don't count as the crystal's values. States within 0.3 eV of the valence-band top: 91% Fe 3d, 5% C 2p and 3% O 2p. The highest filled state itself is 86% Fe 3d, 10% C 2p, 3% O 2p and 1% N 2p. States within 0.3 eV of the conduction-band bottom: 56% Fe 3d, 18% C 2p, 9% N 2p, 8% O 2p, 2% H 1s and 7% in other orbitals. The lowest empty state itself is 73% Fe 3d, 10% N 2p, 6% O 2p, 2% H 1s, 1% C 2p and 8% in other orbitals. The analysis covers only N 2p, H 1s, Fe 3d, C 2p and O 2p, so any other shell, such as the s of Fe, counts among the other orbitals, however large its part.", "The remaining notes are on the crystal's structure and ground state.", "Its volume ends 7% smaller than in the measured structure from which it began. The calculation leaves out thermal and zero-point expansion.", "The magnetic order is undecided, since the lowest states are too close to rank with confidence.", "The gap depends on the order: in r²SCAN+rVV10 and on the same k-points, another state, with a net moment of 4.0 μB per formula unit, has a gap that is 0.10 eV narrower."]}, "run_times": {"this_property": ["Our DFT code, r²SCAN+rVV10 single point with density of states, 2 runs (78 atoms, 10×10×10 k-mesh for the density of states, spin-polarised): 11 min (5×5×5 k-mesh) and 14 min (7×7×7 k-mesh) on 16 vCPUs (AMD EPYC)."]}}